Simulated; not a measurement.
{"formula": "CuMn(SeO4)2", "space_group": "C2/m", "property": "Bader charges", "method": {"name": "r²SCAN+U (U = 3 eV on Cu and 1.7 eV on Mn), with Bader's analysis of the density", "program": "our DFT code", "known_error": "In our tests on over 100 crystals, our DFT code's and VASP's mean charges of an element differed by 0.01 e in the median, and by about 0.3 e at most, in perchlorates, where our DFT code's match a calculation with all the electrons."}, "notes": ["A Bader charge is not an oxidation state: in a salt it's usually smaller, and in an alloy it also counts how the atoms share the space.", "Our own script averages the atoms' charges, and gives any maximum of the density on a bond between two like atoms of a non-metal or metalloid to those atoms.", "The remaining notes are on the crystal's structure and ground state.", "In our tests on ten oxides and oxychlorides of divalent Cu, the gap in r²SCAN with a U missed measured ones by 0.4 eV on average, and was from 1.0 too narrow to 0.4 too wide.", "r²SCAN+U can choose the wrong magnetic order, or give one to a crystal that really has none.", "Where Cu is beyond divalent, the gap and the moments can be false: r²SCAN with a U gave both to LaCuO₃, whose films are paramagnetic metals (Wang et al., arXiv:2504.07369, 2025).", "With a U, an order of the d orbitals can distort a crystal far more than it really does."], "structure": {"cell": {"a": 10.128, "b": 5.434, "c": 6.757, "beta": 127.21}, "sites": [["Cu", "2a", 0, 0, 0], ["Mn", "2c", 0, 0, 0.5], ["Se", "4i", 0.3936, 0, 0.6654], ["O", "4i", 0.2619, 0, 0.7286], ["O", "4i", 0.3145, 0, 0.3743], ["O", "8j", 0.01, 0.242, 0.7887]], "relaxed_in": "r²SCAN+U (U = 3 eV on Cu and 1.7 eV on Mn)", "starting_structure": "a calculated one from the Alexandria database"}, "values": {"mean_charges_e": {"Cu": 1.33, "Mn": 1.64, "Se": 2.93, "O": -1.1}, "mean_basin_volumes_Å3": {"Cu": 10.4, "Mn": 10.3, "Se": 7.8, "O": 13.9}}, "ground_state": {"method": "r²SCAN+U", "program": "our DFT code", "energy_above_hull_meV_per_atom": 102, "magnetic_order": "antiferromagnetic"}, "notes_on_the_results": {"notes": ["The remaining notes are on the crystal's structure and ground state.", "The crystal's relaxation began in space group P-3m1 with 12 atoms in the primitive cell, and didn't keep that symmetry."]}, "run_times": {"this_property": ["Our DFT code, r²SCAN+U single point with Bader charges (24 atoms, 144 k-points, spin-polarised): 73 s on 16 vCPUs (AMD EPYC)."]}}